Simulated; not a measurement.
{"material": "amorphous Zr₆₂Ba₃₈ oxide", "family": "amorphous high-κ oxides", "design": {"base": "Zr", "second": "Ba", "second_percent": 38, "third": null, "third_percent": 0, "fourth": null, "fourth_percent": 0, "nitrogen": 0}, "nominal_atomic_percent": {"Ba": 14.5, "O": 61.83, "Zr": 23.66}, "method": "One cell of this glass, which learned potentials quenched from the melt and DFT then relaxed. One cell's values scatter about the glass's. Springs kept the hot anions from pairing. So fast a quench leaves more disorder than a real glass has, and the composition may really crystallise or unmix. VASP then calculated the cells in r²SCAN+rVV10 at one k-point, without spin. A learned potential proposes how the ions follow a strain or a field, and directions in which it slides are pinned. That can leave one cell's modulus a fifth too high. The moduli are Voigt's averages, an upper bound. Neighbours are counted within 1.32 times the cation's usual distance to its three nearest anions, and their means are over the cations. The mean bond length averages each kind of bond's median. The formation energy is from the elements' crystals and molecules, with no correction. The electrons' responses are plain r²SCAN's. The spectrum is of independent electrons on a finer mesh, with the empty bands raised by HSE06's shift. Tauc's line is fitted where α is 30,000 to 200,000 per cm, and no gap is given where it ends well below the cells' lowest transitions. The index is at 633 nm, from ε∞ in a finite field, with that spectrum's dispersion.", "check_against_measurements": {"summary": "Against measurements on dense films and bulk glasses of oxides and oxynitrides, this method's mean error, and its root-mean-square error in a change, were: density 1% low and 5% (45 cases); Young's modulus 18% low and 21% (29 cases); index 1% high and 3% (34 cases); dielectric constant κ 3% low and 37% (76 cases); Tauc gap 13% low and 23% (31 cases, and 1 with no value). Over amorphous materials of all sorts, they were 1% high and 2% for 50 bond lengths, and 1% high and 13% for 53 coordination numbers. No formation energy or thermal conductivity was compared.", "properties": {"density": {"bar": "met", "least_change_taken_as_resolved": "12%"}, "Young's modulus": {"bar": "missed, with an error in a change of 21% (23% among films), against a bar of 11% and 64% for predicting no change", "least_change_taken_as_resolved": "26%"}, "refractive index": {"bar": "missed, with an error in a change of 4.1% among films, against a bar of 3.5% and 19% for predicting no change", "least_change_taken_as_resolved": "7%"}, "dielectric constant κ": {"bar": "missed, with an error in a change of 37% (45% among films), against a bar of 15% and 90% for predicting no change", "least_change_taken_as_resolved": "57%"}, "Tauc gap": {"bar": "missed, with an error in a change of 23%, against a bar of 9% and 39% for predicting no change", "least_change_taken_as_resolved": "26%"}, "mean bond length": {"bar": "missed, with an error in a change of 2.7% among films, against a bar of 2% and 22% for predicting no change", "least_change_taken_as_resolved": "4%"}, "mean coordination number": {"bar": "missed, with an error in a change of 13% (15% among films), against a bar of 10% and 69% for predicting no change", "least_change_taken_as_resolved": "17%"}}}, "known_limit": "In the comparison with measurements, five of nine films with much La or Zr had a calculated κ of 1.6 to 1.8 times the measured one, though two of LaLuO₃ had a third too little. So a rise in κ that comes from adding either may not be real.", "atoms_in_the_cell": {"Ba": 15, "O": 63, "Zr": 24}, "density_g_per_cm3": 5.365, "youngs_modulus_gpa": 65.59, "mean_coordination": 6.436, "mean_bond_length_angstrom": 2.393, "formation_energy_ev_per_atom": -3.51, "static_dielectric_constant": 17.577, "refractive_index": 2.006, "tauc_gap_ev": 5.361, "bulk_modulus_gpa": 69.952, "shear_modulus_gpa": 24.406, "electronic_dielectric_constant": 3.899, "hse06_gap_between_levels_at_gamma_ev": 5.314, "failures": [], "structure_from_the_learned_potential": {"cubic_cell_side_angstrom": 11.777, "positions_angstrom": {"Ba": [[4.398, 5.719, 1.628], [1.446, 8.757, 3.705], [1.126, 11.351, 7.179], [6.808, 7.998, 4.036], [6.79, 0.157, 2.893], [4.781, 4.72, 8.241], [3.822, 0.217, 9.421], [6.789, 2.914, 0.448], [10.124, 2.704, 5.042], [1.748, 4.508, 10.794], [6.136, 3.609, 4.862], [10.167, 9.549, 1.427], [10.2, 10.884, 9.492], [7.182, 8.686, 8.1], [10.892, 3.089, 9.296]], "O": [[7.537, 5.426, 0.452], [0.665, 1.435, 5.536], [0.421, 6.601, 11.537], [10.693, 8.516, 4.253], [10.362, 10.508, 6.384], [2.347, 3.974, 1.541], [10.16, 8.493, 8.395], [7.048, 9.898, 1.194], [1.092, 0.17, 9.868], [0.12, 5.928, 8.889], [2.889, 1.974, 11.508], [8.741, 7.566, 5.983], [6.993, 11.472, 8.334], [0.936, 8.754, 6.79], [8.201, 0.735, 0.472], [9.173, 3.482, 1.466], [8.958, 6.97, 2.385], [1.398, 3.569, 7.763], [11.018, 0.049, 0.534], [6.445, 2.067, 7.087], [3.499, 10.149, 7.209], [11.516, 11.087, 3.527], [11.138, 5.362, 2.682], [9.374, 0.889, 3.086], [9.837, 4.98, 10.837], [5.117, 2.759, 2.269], [10.28, 4.263, 7.115], [0.857, 4.212, 5.152], [11.712, 2.501, 11.726], [3.096, 1.399, 7.267], [2.353, 6.249, 6.9], [3.611, 8.127, 5.42], [11.467, 8.934, 10.582], [6.162, 9.89, 5.979], [2.391, 11.07, 4.639], [0.898, 9.22, 1.356], [2.28, 5.957, 3.481], [7.046, 3.751, 9.664], [5.172, 5.889, 4.113], [5.892, 7.718, 1.356], [4.636, 7.465, 8.261], [4.699, 9.726, 3.247], [8.34, 0.551, 5.421], [6.102, 1.158, 10.378], [6.914, 5.142, 6.921], [5.109, 11.505, 0.744], [9.21, 7.334, 11.488], [8.872, 5.063, 4.711], [8.926, 6.332, 8.723], [3.804, 4.131, 5.846], [5.173, 0.364, 5.043], [2.556, 8.421, 9.607], [2.458, 2.46, 3.735], [11.682, 2.383, 2.814], [8.154, 9.771, 10.635], [2.062, 0.523, 1.8], [8.4, 10.014, 3.599], [9.166, 1.462, 8.95], [5.523, 9.389, 10.85], [3.411, 8.27, 0.426], [11.123, 6.496, 5.877], [6.578, 7.053, 10.216], [3.999, 5.767, 10.685]], "Zr": [[7.349, 8.161, 0.014], [0.497, 5.257, 7.029], [3.456, 6.042, 5.053], [10.127, 1.663, 1.441], [4.842, 9.543, 1.248], [4.396, 7.666, 10.268], [1.059, 4.159, 3.142], [10.084, 6.561, 4.007], [1.03, 0.859, 11.701], [3.308, 2.192, 1.734], [9.724, 11.02, 4.493], [10.703, 8.507, 6.476], [10.658, 7.149, 9.924], [8.778, 5.64, 6.731], [1.185, 0.663, 3.69], [9.514, 5.43, 1.058], [7.278, 1.791, 8.859], [6.894, 11.241, 11.326], [2.292, 2.696, 6.104], [2.834, 8.237, 7.477], [7.903, 5.462, 10.19], [1.365, 8.33, 11.505], [4.222, 10.32, 5.23], [6.693, 0.084, 6.366]]}}, "structure_relaxed_by_dft": {"cubic_cell_side_angstrom": 11.762, "positions_angstrom": {"Ba": [[4.442, 5.615, 1.649], [1.55, 8.634, 3.553], [1.106, 11.313, 7.21], [6.85, 8.042, 3.969], [6.628, 0.17, 2.937], [4.803, 4.627, 8.247], [3.854, 0.111, 9.465], [6.972, 2.974, 0.513], [10.183, 2.785, 5.125], [1.735, 4.418, 10.792], [6.237, 3.611, 4.879], [10.126, 9.587, 1.527], [10.2, 10.859, 9.586], [7.117, 8.725, 8.072], [10.845, 2.98, 9.297]], "O": [[7.71, 5.528, 0.335], [0.681, 1.435, 5.566], [0.13, 6.478, 0.041], [10.857, 8.373, 4.13], [10.385, 10.598, 6.234], [2.406, 3.904, 1.535], [10.114, 8.613, 8.253], [7.024, 9.798, 1.265], [1.081, 0.119, 9.85], [0.262, 6.053, 8.912], [2.929, 1.882, 11.491], [8.713, 7.632, 5.868], [6.725, 11.457, 8.338], [0.901, 8.697, 6.758], [8.19, 0.676, 0.568], [9.464, 3.581, 1.149], [9.078, 6.962, 2.278], [1.351, 3.566, 7.78], [10.97, 0.096, 0.508], [6.236, 2.119, 7.183], [3.457, 10.094, 7.236], [11.314, 11.309, 3.41], [11.238, 5.332, 2.674], [9.162, 1.245, 3.158], [9.88, 5.073, 10.541], [5.177, 2.693, 2.253], [10.254, 4.32, 7.211], [0.885, 4.238, 5.174], [0.072, 2.486, 11.689], [3.073, 1.396, 7.342], [2.371, 6.201, 6.899], [3.581, 8.084, 5.444], [11.55, 8.85, 10.434], [6.111, 9.921, 5.902], [2.263, 10.936, 4.641], [0.898, 9.283, 1.234], [2.379, 5.911, 3.47], [7.064, 3.697, 9.681], [5.245, 5.891, 4.15], [5.88, 7.619, 1.344], [4.6, 7.414, 8.263], [4.613, 9.633, 3.25], [8.107, 0.7, 5.473], [6.115, 1.155, 10.492], [6.95, 5.147, 6.952], [5.064, 11.417, 0.814], [9.285, 7.428, 11.392], [8.864, 5.026, 4.698], [8.832, 6.507, 8.627], [3.838, 4.092, 5.852], [4.956, 0.36, 5.04], [2.522, 8.311, 9.645], [2.478, 2.415, 3.747], [11.691, 2.408, 2.85], [8.083, 9.755, 10.629], [2.055, 0.485, 1.832], [8.47, 10.108, 3.625], [9.089, 1.371, 8.891], [5.447, 9.323, 10.884], [3.347, 8.117, 0.476], [10.999, 6.467, 5.932], [6.554, 7.041, 10.174], [4.002, 5.667, 10.693]], "Zr": [[7.367, 8.076, 0.014], [0.495, 5.288, 7.053], [3.517, 6.011, 5.08], [10.193, 1.728, 1.502], [4.805, 9.423, 1.247], [4.381, 7.58, 10.279], [1.146, 4.127, 3.155], [10.122, 6.491, 3.926], [1.061, 0.784, 11.693], [3.356, 2.112, 1.719], [9.589, 11.329, 4.503], [10.664, 8.58, 6.316], [10.576, 7.194, 9.727], [8.795, 5.718, 6.686], [1.188, 0.643, 3.716], [9.862, 5.591, 0.832], [7.194, 1.745, 8.892], [6.875, 11.209, 11.427], [2.303, 2.685, 6.145], [2.772, 8.179, 7.52], [7.897, 5.455, 10.088], [1.291, 8.144, 11.52], [4.136, 10.223, 5.233], [6.454, 0.166, 6.388]]}}, "run_times": ["melt and quench on the learned potential PET-MAD-S 1.6 (with VASP's single points, to correct its pressure), 6 runs (100 to 102 atoms): 8,282 to 8,746 s each on 4 vCPUs (AMD EPYC).", "r²SCAN+rVV10 relaxation in VASP, 6 runs (100 to 102 atoms): 699 to 2,907 s each on 16 vCPUs (AMD EPYC, Intel Xeon).", "r²SCAN response to a field in VASP, 4 runs (100 to 102 atoms): 1,677 to 3,424 s each on 16 vCPUs (AMD EPYC, Intel Xeon).", "r²SCAN+rVV10 force constants in VASP, 4 runs (100 to 102 atoms): 740 to 1,029 s each on 16 vCPUs (AMD EPYC, Intel Xeon).", "r²SCAN+rVV10 elastic constants in VASP, 6 runs (100 to 102 atoms): 1,202 to 2,801 s each on 16 vCPUs (AMD EPYC, Intel Xeon).", "HSE06 levels in VASP, 4 runs (100 to 102 atoms): 238 to 634 s each on 16 vCPUs (AMD EPYC).", "r²SCAN optical spectrum in VASP, 4 runs (100 to 102 atoms): 773 to 1,175 s each on 16 vCPUs (AMD EPYC, Intel Xeon)."]}